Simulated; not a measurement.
{"formula": "FeTi2S4", "space_group": "C2/m", "property": "electric field gradients and quadrupole couplings", "method": {"name": "r²SCAN", "program": "dft", "known_error": "In our tests on 74 crystals, none a known magnet or with a U, 83 quadrupole couplings lay typically 10% from the measured ones, but small ones can be far off, and in four salts with nearly degenerate d orbitals Fe's Mössbauer splittings were mostly 1.6 to 3 times too large."}, "notes": ["The gradients are for atoms at rest. Vzz is the tensor's principal value of largest size. A coupling is the size of eQVzz/h, for the isotope's tabulated quadrupole moment Q (Stone, IAEA, INDC(NDS)-0833, 2021). A site's number counts its element's sites in the structure's order.", "The gradients are those of the magnetic state, whose order, uneven filling of the orbitals or slight distortion can give a site a gradient or an asymmetry that the structure's symmetry forbids. Where it makes a site's atoms differ, the largest is given. An NQR line leaves out the hyperfine field of that order, which would split it.", "The remaining notes are on the crystal's structure and ground state.", "Without a U, r²SCAN can turn an insulating sulfide or selenide with moments into a metal, as r²SCAN did GaV₄S₈ in our tests, though most such metals had no gap in HSE06 either.", "r²SCAN can give a metal moments that are too large, or that the real one lacks, and can choose the wrong order.", "r²SCAN puts the magnetic metals Cr, Fe and Co too low in energy beside many of their compounds, so this crystal's energy above the hull may be too high."], "caution": "Some of these results are doubtful; see the notes after them.", "values": {"sites": {"Fe": {"Vzz_1e21_V_per_m2": 11.5, "asymmetry": 0.44}, "Ti": {"Vzz_1e21_V_per_m2": -2.47, "asymmetry": 0.03, "Vzz_axis": "at 49° to its shortest bond (to S)", "isotope": "49Ti", "quadrupole_coupling_size_MHz": 14.8, "highest_NQR_line_MHz": 3.16}, "S1": {"Vzz_1e21_V_per_m2": 1.96, "asymmetry": 0.39, "isotope": "33S", "quadrupole_coupling_size_MHz": 3.29, "highest_NQR_line_MHz": 1.68}, "S2": {"Vzz_1e21_V_per_m2": -2.72, "asymmetry": 0.24, "isotope": "33S", "quadrupole_coupling_size_MHz": 4.56, "highest_NQR_line_MHz": 2.3}}}, "structure": {"cell": {"a": 12.98, "b": 3.441, "c": 5.982, "beta": 117.47}, "sites": [["Fe", "2a", 0, 0, 0], ["Ti", "4i", 0.2553, 0, 0.2391], ["S", "4i", 0.1208, 0, 0.7926], ["S", "4i", 0.3706, 0, 0.7071]], "relaxed_in": "r²SCAN", "starting_structure": "a calculated one from the Materials Project"}, "ground_state": {"method": "r²SCAN", "program": "dft", "energy_above_hull_meV_per_atom": 2, "magnetic_order": "ferrimagnetic"}, "notes_on_the_results": {"notes": ["At Fe, S1 and S2, a coarser mesh of k-points may change the gradient by up to a quarter, or by 0.04 × 10²¹ V/m² where it is small."]}, "run_times": {"this_property": ["r²SCAN single point with electric field gradients, 2 runs (7 atoms, spin-polarised): 48 s (1,620 k-points) and 2.7 min (3,456 k-points) on 16 vCPUs."]}}